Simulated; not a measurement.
{"film": "amorphous In–Ga oxide (In:Ga = 1:1)", "defect": "one added H", "method": "Plane-wave PAW DFT in VASP 6.6.1, with the potentials In_d, Ga_d_GW, Zn, O and H, at 450 eV, in a periodic amorphous cell of about 72 metal atoms, made self-consistent at the one k-point (¼, ¼, ¼). Each run begins with a rough one in PBEsol, which in a charged cell gives a BRMIX warning, as it starts from neutral atoms. Every run is a single point at a structure that r²SCAN relaxed in our DFT code, in a cell that a learned potential had quenched. A defect's structure is a minimum from a search about one site. It needn't be the lowest there, nor its charge the stable one. The cell has one defect for about 100 O, and a uniform background cancels any charge. Its O are matched to the perfect film's by the least movement, which also names any vacant site, and a distance from the defect is from the nearest of that site and its H. r²SCAN and LAK are meta-GGAs, and HSE06 is a screened hybrid. A quadrupole coupling, as NMR sees it, is C_Q = eQV_zz/h, where V_zz is the largest principal value in size of the electric field gradient at the nucleus, with the atoms at rest and no spin. η is that tensor's asymmetry, from 0 to 1, and near 1 the sign of C_Q means little. Q is 2.85783 for ²H, −25.58 for ¹⁷O, 772 for ¹¹⁵In, 107 for ⁷¹Ga and 122 for ⁶⁷Zn, in mb (Pyykkö, Mol. Phys. 116, 1328, 2018), the last good to 8%. The cores are frozen, so their polarisation is left out. The atoms described are any H, any hydroxyl's O, the nearest metal to any H on metal and, where electrons are trapped, the nearby metal or pair of metals whose spheres gain most s electrons in r²SCAN. Beside an H, those must also match the metals that hold the electrons in our DFT code. If that leaves no O or no metal, the most changed one is added, which is that within 4 Å whose 1s level the defect moves most, up or down. In, Ga and Zn count as bonded to O within 2.65, 2.35 and 2.5 Å, and to H within 2.45, 2.2 and 2.25, and H to O within 1.3.", "film's_making": "The film is modelled by 8 cubic, periodic and stoichiometric cells of 180 atoms, with no surface and no hydrogen of their own. A learned potential cooled each from a melt, at 10 K/ps from 1,900 to 700 K, at no pressure. r²SCAN relaxed the cells to zero pressure, though a cube keeps a shear stress of about 1 GPa, and aged them: it put a vacancy (neutral, and +2) or a proton at each O, or a hydride beside each metal atom, relaxed, undid that and relaxed again, and kept any form that was over 0.04 eV lower with no O–O or metal–metal bond. A wider search can still find lower ones. A sputtered or ALD film isn't made so, and its structure may differ.", "known_errors": "Against PySCF's r²SCAN with all electrons in 11 small molecules, the gradients at In, Ga and Zn were on average 10 to 12% too small with the usual potentials, and 2 to 4% with semicore ones, which free the next s and p shells. With either they were about 4% too small at O, and 3% too large at H. In four cells of amorphous InGaZnO₄, semicore potentials raised In's by 10%, Ga's by 9% and Zn's by 4%. No value here is corrected for that. In five defects' cells with the usual potentials, a cutoff of 600 eV or four k-points moved an element's in r²SCAN by under 1% on average. No larger cell was tried, and no second code has repeated a film.", "lab_check": "Against seven measured couplings of Zn, Ga and O in crystalline oxides and hydroxides, r²SCAN's median miss was 20%, which misses our bar of 15%, LAK's 20% and HSE06's 18%. r²SCAN's were 20 to 26% too small at three Ga, 43% at the one Zn, and up to 17% too large at three O. With semicore potentials, which we tried afterwards, its median miss was 18%. We found none at In or H, or in a film.", "series": "Quadrupole couplings: added H atoms in amorphous In–Ga oxide (In:Ga = 1:1)", "cell": {"name": "cell 8, site 88", "atoms_with_no_defect": "In36 Ga36 O108", "side_Å": 13.16, "film's_density_g/cm³": 6.02}, "charge": "−1", "hydrogen_is": "H on metal", "atoms_within_4_Å_of_the_defect_or_described_below,_by_their_numbers_in_this_cell,_xyz_in_Å": "H 180: 0.00 0.00 0.00; Ga 48: -0.91 -1.03 -0.95; In 22: 0.08 0.96 1.57; O 129: -1.16 0.38 -2.04; O 145: 1.44 -1.97 0.24; Ga 40: 2.57 -0.57 -0.36; O 120: 2.38 0.66 1.06; O 80: -2.00 -1.85 0.26; O 178: 1.89 -0.39 -2.03; O 179: 0.56 -0.60 2.82; O 88: -2.01 0.79 2.04; O 95: -0.58 2.81 0.87; In 5: 0.72 1.17 -2.77; O 100: 1.22 2.63 -1.33; O 147: -0.34 -2.50 -1.95; Ga 51: 1.51 -2.03 2.08; In 0: -2.60 2.43 0.58; Ga 71: 1.00 -3.37 -0.98; In 31: -3.50 -0.66 1.18; O 157: -3.74 0.91 -0.18; In 11: 2.86 2.60 0.09", "about_this_form": ["This form came from a search for H on metal, which usually isn't the lowest at this charge: in r²SCAN a hydroxyl beside a metal–metal bond is often lower.", "The film doesn't go back once this defect is undone, so its changes include a lasting rearrangement."], "nuclei": [{"nucleus": "²H of atom 180", "is": "an H on metal", "neighbours_(and_how_many_O_each_metal_has)": "Ga at 1.67 Å (3 O), In at 1.84 Å (4 O); nearest O at 2.38 and 2.45 Å", "C_Q_MHz": {"r²SCAN": 0.089, "LAK": 0.091, "HSE06": 0.092}, "η": {"r²SCAN": 0.18, "LAK": 0.18, "HSE06": 0.18}}, {"nucleus": "¹⁷O of atom 120", "is": "the most changed O within 4 Å", "neighbours_(and_how_many_O_each_metal_has)": "Ga at 1.89 Å (4 O), Ga at 2.15 Å (5 O), In at 2.22 Å (5 O), In at 2.38 Å (4 O)", "from_the_defect_Å": 2.68, "in_the_perfect_film": "Ga at 1.84 Å (4 O), In at 2.11 Å (5 O), In at 2.12 Å (5 O)", "moved_from_there_Å": 0.4, "in_the_perfect_film_in_r²SCAN": {"C_Q_MHz": 3.75, "η": 0.87}, "C_Q_MHz": {"r²SCAN": 2.67, "LAK": 2.64, "HSE06": 2.66}, "η": {"r²SCAN": 0.47, "LAK": 0.46, "HSE06": 0.48}}, {"nucleus": "⁷¹Ga of atom 48", "is": "the nearest metal to an H on metal", "neighbours": "O at 1.81, 1.82 and 1.87 Å; H at 1.67 Å; nearest metal Ga at 3.01 Å", "from_the_defect_Å": 1.67, "in_the_perfect_film": "O at 1.81, 1.85, 1.86 and 1.87 Å; nearest metal In at 2.95 Å", "moved_from_there_Å": 0.47, "in_the_perfect_film_in_r²SCAN": {"C_Q_MHz": 23.8, "η": 0.35}, "C_Q_MHz": {"r²SCAN": 29.7, "LAK": 29.6, "HSE06": 30.7}, "η": {"r²SCAN": 0.78, "LAK": 0.78, "HSE06": 0.79}}], "other_atoms_within_4_Å": {"columns": "the atom (and its neighbours), its distance from the defect in Å, C_Q in MHz in the perfect film in r²SCAN, the same here in r²SCAN, LAK and HSE06, and η here in r²SCAN", "rows": ["In 22 (4 O and 1 H, was 5 O) 1.84 281 -268 -264 -287 0.73", "O 129 (In2Ga) 2.38 4.08 4.90 4.50 5.15 0.55", "O 145 (Ga3) 2.45 4.49 4.94 4.73 5.05 0.40", "Ga 40 (4 O) 2.65 -15.0 -19.2 -19.5 -20.0 0.22", "O 80 (In2Ga) 2.74 4.79 5.35 4.93 5.63 0.37", "O 178 (In2Ga) 2.80 4.89 5.21 4.91 5.39 0.89", "O 179 (In2Ga) 2.93 5.12 5.92 5.50 6.18 0.21", "O 88 (In3Ga) 2.98 -2.15 1.96 1.84 2.02 0.88", "O 95 (In2Ga) 3.00 5.53 5.98 5.52 6.25 0.46", "In 5 (6 O, was 5 O) 3.09 -159 -138 -138 -144 0.89", "O 100 (In2Ga) 3.19 4.15 5.07 4.79 5.21 0.38", "O 147 (InGa2) 3.19 4.75 5.67 5.36 5.87 0.16", "Ga 51 (4 O) 3.28 -11.7 -13.6 -13.6 -14.3 0.32", "In 0 (5 O) 3.61 260 -237 -235 -252 0.75", "Ga 71 (4 O) 3.64 -17.8 -21.1 -21.0 -21.8 0.90", "In 31 (6 O) 3.75 -136 -143 -142 -150 0.43", "O 157 (In3) 3.85 5.27 5.37 4.90 5.69 0.28", "In 11 (5 O) 3.86 267 325 323 342 0.07"]}, "run_times": ["r²SCAN ground state, with core levels and field gradients, in VASP, 2 runs (180 to 181 atoms): 702 to 932 s each on 16 vCPUs (AMD EPYC).", "LAK ground state, with core levels and field gradients, in VASP (181 atoms): 911 s on 16 vCPUs (AMD EPYC).", "HSE06 ground state, with core levels and field gradients, in VASP (181 atoms): 3,981 s on 16 vCPUs (Intel Xeon)."]}